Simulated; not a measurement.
{"formula": "BaCe2AgS5", "space_group": "I4/mcm", "property": "relaxed structure and formation energy", "method": {"name": "r²SCAN", "program": "dft", "known_error": "On compounds other than oxides and halides in our tests, it missed measured formation enthalpies by 0.06 eV per atom and volumes by 1.6% on average. Its competing phases and elements may have used any of our builds. Put on one zero, their energies agreed within 0.13 meV per atom in nine of ten, but about one magnetic run in fifty ended in another state."}, "notes": ["A learned potential took the relaxation's first steps, and DFT finished it. No distortion of lower symmetry was looked for, except any that an order of spins or orbitals brings, so the crystal may be unstable against one.", "The hull is built from a list of measured and predicted phases of these elements, in the same method. Most of those were relaxed by a learned potential and then loosely by DFT, which in a few left the potential's cell as it was.", "In our tests the cohesive energies of 22 transition metals missed by 0.4 eV per atom on average, and a compound carries its elements' errors in proportion.", "A label such as S1 counts that element's sites, in the structure's order.", "Our list of phases has no other structure of this formula, so none was compared.", "r²SCAN leaves the 4f electron of trivalent Ce at the Fermi level, which can make an insulator a metal. A partly filled 4f shell has several states in r²SCAN, and a calculation can end in one that is up to 0.1 eV per atom above the lowest.", "Beside the open 4f shell of trivalent Ce, Eu or Yb, the gap in r²SCAN usually opens at the 4f levels, and was 4 to 8 times too narrow in our tests on five oxides.", "r²SCAN can choose the wrong magnetic order, or give one to a crystal that really has none.", "The moment on Ce is the spin alone, without the orbital moment, which opposes the spin and is usually larger."], "caution": "Some of these results are doubtful; see the notes after them.", "values": {"formation_energy_eV_per_atom": -1.938, "energy_above_hull_meV_per_atom": 30, "cohesive_energy_eV_per_atom": 5.01, "band_gap_eV": 0.21, "gap_is_direct": false, "least_direct_gap_eV": 0.23, "density_g_per_cm3": 5.29, "volume_Å3_per_atom": 23.91, "magnetic_order": "ferromagnetic", "kind_of_order_is_decided_in_this_method": false, "net_moment_μB_per_formula_unit": 1.0, "dimensions_of_bonding": 3, "is_polar": false, "nearest_neighbours_Å": {"Ag–S": 2.47, "Ce–S": 2.71, "Ba–S": 3.43}, "neighbours": {"Ag": "4 S at 2.47 Å [AgS₄, with angles of 88 and 121°]", "Ba": "10 S (8 at 3.43 and 2 at 3.55 Å)", "Ce": "8 S (2 at 2.71, 2 at 2.93 and 4 at 3.03 Å) and 1 Ce at 3.50 Å", "S1": "4 Ce at 2.93 Å and 2 Ba at 3.55 Å", "S2": "1 Ag at 2.47 Å, 3 Ce (1 at 2.71 and 2 at 3.03 Å) and 2 Ba at 3.43 Å"}, "shortest_distances_of_other_pairs_Å": {"Ag–Ba": 3.89, "Ag–Ce": 3.96}, "lowest_mixture_of_other_formulas": [{"formula": "Ba2CeAg2S5", "space_group": "C2/m", "share_of_atoms": 0.556, "formation_energy_eV_per_atom": -1.691, "structure_is_by_analogy": true}, {"formula": "Ce3S5", "space_group": "Pnma", "share_of_atoms": 0.444, "formation_energy_eV_per_atom": -2.314, "structure_is_by_analogy": true}], "energy_above_that_mixture_meV_per_atom": 30}, "structure": {"cell": {"a": 7.78, "c": 14.22}, "sites": [["Ag", "4b", 0, 0.5, 0.25], ["Ba", "4a", 0, 0, 0.25], ["Ce", "8h", 0.1592, 0.6592, 0], ["S", "4c", 0, 0, 0], ["S", "16l", 0.1559, 0.6559, 0.3746]], "relaxed_in": "r²SCAN", "before_relaxation": {"source": "a calculated one from the Alexandria database", "space_group": "I4/mcm", "cell": {"a": 7.79, "c": 14.292}, "sites": [["Ag", "4b", 0, 0.5, 0.25], ["Ba", "4a", 0, 0, 0.25], ["Ce", "8h", 0.16, 0.66, 0], ["S", "4c", 0, 0, 0], ["S", "16l", 0.1551, 0.6551, 0.3757]]}}, "notes_on_the_results": {"notes": ["Another state ties with parallel spins, which are shown by convention.", "Through its 4 S, Ag shares edges with 4 Ba and 4 Ce, and corners with 4 Ce. Through its 10 S, Ba shares faces with 8 Ce, edges with 4 Ag and 4 Ba, and corners with 2 Ba and 8 Ce. Through its 8 S, Ce shares faces with 4 Ba and 5 Ce, edges with 2 Ag, and corners with 2 Ag, 4 Ba and 2 Ce.", "The formation energy is relative to fcc Ag, bcc Ba, fcc Ce and orthorhombic S₈.", "The magnetic order is undecided, since the lowest states are too close to rank with confidence.", "The band gap is indirect, from a point near k = (0.38, 0, 0.06) to the zone-boundary point k = (0.5, 0.5, 0). Both edges of the gap belong to the majority spin. The least direct gap within one spin lies at a point near k = (0.64, 0.36, 0). Here k is in the reciprocal axes of the conventional cell."]}, "run_times": {"relaxation_and_ground_state": ["The learned potential PET-MAD, first guess at the structure, which DFT may not use (18 atoms): 11 s on 4 vCPUs (Intel Xeon).", "r²SCAN single point, 4 runs (18 atoms): from 8 s (75 k-points, light settings) to 18 s (64 k-points, spin-polarised, light settings) on 4 vCPUs (AMD EPYC), summing to 56 s.", "r²SCAN single point, 10 runs (spin-polarised): from 9 s (18 atoms, 75 k-points, light settings) to 37 s (36 atoms, 32 k-points, light settings) on 16 vCPUs (Intel Xeon), summing to 4.0 min.", "r²SCAN relaxation (18 atoms, 75 k-points, spin-polarised, 5 steps): 31 s on 16 vCPUs (Intel Xeon).", "r²SCAN single point, 2 runs (spin-polarised, light settings): 3.5 min (18 atoms, 75 k-points) and 4.0 min (72 atoms, 16 k-points) on 16 vCPUs (Intel Xeon).", "r²SCAN single point with band energies, 2 runs (18 atoms, 128 k-points, spin-polarised): 34 s (bands at 26 k-points) and 38 s (bands at 50 k-points) on 16 vCPUs (Intel Xeon).", "Together these used 3.6 vCPU-hours."]}}